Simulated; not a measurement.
{"formula": "Ca4AsNTe", "space_group": "Cmcm", "property": "spin–orbit splittings at the band edges", "method": {"name": "r²SCAN with spin–orbit coupling", "program": "dft", "known_error": "In our tests on 11 semiconductors with no atom heavier than tellurium, r²SCAN's split-off energies were typically 5% under the measured ones (in Carrier and Wei, arXiv:cond-mat/0403409), while its gaps are usually too narrow, and its spin splittings have had only one test against measurement (Sakano et al., arXiv:1205.3005)."}, "notes": ["The bands, and so the gap, were made self-consistent with spin–orbit coupling, with no atom moved.", "The crystal has an inversion, which with time reversal keeps every level twofold, so no band's spins are split.", "Coordinates of k are in the reciprocal axes of the conventional cell.", "The remaining notes are on the crystal's structure and ground state.", "Without spin–orbit coupling, a narrow gap in r²SCAN+rVV10 of a compound of Sb, Te, Hg or Tl can be too wide as well as too narrow."], "structure": {"cell": {"a": 6.635, "b": 15.467, "c": 6.642}, "sites": [["Ca", "4c", 0, 0.0831, 0.25], ["Ca", "4c", 0, 0.4031, 0.25], ["Ca", "8d", 0.25, 0.25, 0], ["As", "4c", 0, 0.8872, 0.25], ["N", "4c", 0, 0.2505, 0.25], ["Te", "4c", 0, 0.6042, 0.25]], "relaxed_in": "r²SCAN+rVV10", "starting_structure": "a calculated one from the Alexandria database"}, "values": {"r²SCAN_gap_without_the_coupling_eV": 1.05, "r²SCAN_gap_with_the_coupling_eV": 0.99, "valence_top_at": "Γ", "conduction_bottom_at": "zone-boundary point k = (0, 1, 0)", "valence_split_off_energy_eV": 0.21, "valence_spin_splitting_meV": 0, "valence_spin_splitting_coefficient_α_eV_Å": 0, "conduction_spin_splitting_meV": 0, "conduction_spin_splitting_coefficient_α_eV_Å": 0}, "ground_state": {"method": "r²SCAN+rVV10", "program": "dft", "energy_above_hull_meV_per_atom": 8, "magnetic_order": "none"}, "notes_on_the_results": {"notes": ["Without the coupling, the valence edge at Γ has three levels within 149 meV. With it, the second pair of levels there lies 51 meV lower than the first, and the third 274 meV lower. That fits one threefold level which the crystal field has split, with a split-off energy of 206 meV, though the levels' orbitals weren't examined.", "Without the coupling, the conduction edge isn't a threefold level that lies clear of the other bands, so it gets no split-off energy."]}, "run_times": {"this_property": ["r²SCAN single point, 2 runs (14 atoms): 11 s (36 k-points) and 19 s (120 k-points) on 4 vCPUs (AMD EPYC).", "r²SCAN single point with band energies (14 atoms, 36 k-points, bands at 48 k-points): 13 s on 16 vCPUs (AMD EPYC).", "r²SCAN single point with band energies, 3 runs (14 atoms, 36 k-points): from 11 s to 15 s (both of those: bands at 7 k-points) on 4 vCPUs (AMD EPYC), summing to 40 s.", "r²SCAN+SOC single point with band energies (14 atoms, 36 k-points, with a search for the band edges over many further k-points): 27 s on 16 vCPUs (AMD EPYC).", "Together these used 15 vCPU-minutes."]}}